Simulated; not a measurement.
{"formula": "La4GeAsN", "space_group": "Cmcm", "property": "Bader charges", "method": {"name": "r²SCAN+rVV10, with Bader's analysis of the density", "program": "our DFT code", "known_error": "In our tests on over 100 crystals, our DFT code's and VASP's mean charges of an element differed by 0.01 e in the median, and by about 0.3 e at most, in perchlorates, where our DFT code's match a calculation with all the electrons."}, "notes": ["Sites are numbered by element in the order of the structure's list, and are given only where an element's atoms differ by 0.05 e or more.", "A Bader charge is not an oxidation state: in a salt it's usually smaller, and in an alloy it also counts how the atoms share the space.", "Our own script averages the atoms' charges, and gives any maximum of the density on a bond between two like atoms of a non-metal or metalloid to those atoms.", "Electrons between the atoms, as in an electride, count as an atom's unless the density has a maximum there.", "The remaining notes are on the crystal's structure and ground state.", "r²SCAN+rVV10 can give a metal moments that are too large, or that the real one lacks, and can choose the wrong order."], "caution": "The crystal's structure or ground state is in some doubt; see the notes after the results.", "structure": {"cell": {"a": 6.803, "b": 16.315, "c": 6.816}, "sites": [["La", "4c", 0, 0.0751, 0.25], ["La", "4c", 0, 0.4249, 0.25], ["La", "8d", 0.25, 0.25, 0], ["Ge", "4c", 0, 0.8856, 0.25], ["As", "4c", 0, 0.6132, 0.25], ["N", "4c", 0, 0.2263, 0.25]], "relaxed_in": "r²SCAN+rVV10", "starting_structure": "a calculated one from the Alexandria database"}, "values": {"mean_charges_e": {"La": 1.41, "Ge": -2.02, "As": -1.86, "N": -1.78}, "charges_of_unlike_sites_e": {"La1": 1.55, "La2": 1.29, "La3": 1.41}, "mean_basin_volumes_Å3": {"La": 24.5, "Ge": 39.5, "As": 37.6, "N": 14.2}}, "ground_state": {"method": "r²SCAN+rVV10", "program": "our DFT code", "energy_above_hull_meV_per_atom": 107, "magnetic_order": "ferromagnetic"}, "notes_on_the_results": {"notes": ["The remaining notes are on the crystal's structure and ground state.", "The crystal's relaxation moved far from the starting structure."]}, "run_times": {"this_property": ["Our DFT code, r²SCAN+rVV10 single point with Bader charges (14 atoms, 300 k-points, spin-polarised): 2.8 min on 16 vCPUs (Intel Xeon)."]}}